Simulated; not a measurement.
{"formula": "Fr2InBr5", "space_group": "I4mm", "property": "spin–orbit splittings at the band edges", "method": {"name": "r²SCAN with spin–orbit coupling", "program": "dft", "known_error": "In our tests on 11 semiconductors with no atom heavier than tellurium, r²SCAN's split-off energies were typically 5% under the measured ones (in Carrier and Wei, arXiv:cond-mat/0403409), while its gaps are usually too narrow, and its spin splittings have had only one test against measurement (Sakano et al., arXiv:1205.3005)."}, "notes": ["The bands, and so the gap, were made self-consistent with spin–orbit coupling, with no atom moved.", "Coordinates of k are in the reciprocal axes of the conventional cell.", "The remaining notes are on the crystal's structure and ground state.", "Nearly all the compounds of Fr from which the hull is built are copies of like elements' compounds, so a missing competing phase is likelier than usual.", "The gap of a halide in r²SCAN+rVV10 is typically 25 to 35% too narrow, by our tests."], "structure": {"cell": {"a": 7.965, "c": 10.392}, "sites": [["Fr", "4b", 0, 0.5, 0], ["In", "2a", 0, 0, 0.2045], ["Br", "2a", 0, 0, 0.96], ["Br", "8c", 0.23, 0.23, 0.2548]], "relaxed_in": "r²SCAN+rVV10", "starting_structure": "a guess, made by putting other elements into another crystal's structure, with its cell estimated from like compounds, by learned potentials and a fit to DFT's volumes"}, "values": {"r²SCAN_gap_without_the_coupling_eV": 3.01, "r²SCAN_gap_with_the_coupling_eV": 2.95, "valence_top_at": "near k = (0.07, 0, 0.01)", "conduction_bottom_at": "Γ", "valence_spin_splitting_meV": 18, "valence_spin_splitting_coefficient_α_eV_Å": 0.09, "conduction_spin_splitting_meV": 0, "conduction_spin_splitting_coefficient_α_eV_Å": "under 0.05"}, "ground_state": {"method": "r²SCAN+rVV10", "program": "dft", "energy_above_hull_meV_per_atom": 35, "magnetic_order": "none"}, "notes_on_the_results": {"notes": ["Without the coupling, neither edge is a threefold level that lies clear of the other bands, so no split-off energy is given.", "Spins at the valence edge: the next level's spin isn't opposed to the edge's. The edge and the nearest level with an opposed spin lie 18 meV apart. The edge lies 0.058 Å⁻¹ from Γ, where time reversal makes them meet, and 4.9 meV higher than the band there. Near Γ they part by 2αk, with a linear coefficient α of 0.09 eV Å across [0 0 1] and next to nothing along it. The spins circle round the point at right angles to k, in Rashba's pattern. Their component along any one axis makes up at most 50% of their squared length, with each direction of k weighted by its splitting squared. Rashba's pattern makes up 100% of the spins' squared length, with the same weights.", "Spins at the conduction edge: the band's two branches lie within 1 meV of each other. Near Γ they have no splitting that is linear in k, or one with a coefficient under 0.05 eV Å. The fit gives about 0.035, which is too small to be resolved here."]}, "run_times": {"this_property": ["r²SCAN single point, 2 runs (8 atoms): 16 s (3×3×3 k-mesh) and 39 s (5×5×5 k-mesh) on 4 vCPUs (Intel Xeon).", "r²SCAN single point with band energies, 2 runs (8 atoms, 3×3×3 k-mesh): 12 s (bands at 3 k-points) and 34 s (bands at 37 k-points) on 4 vCPUs (Intel Xeon).", "r²SCAN+SOC single point with band energies (8 atoms, 3×3×3 k-mesh, with a search for the band edges over many further k-points): 2.3 min on 16 vCPUs (Intel Xeon).", "Together these used 44 vCPU-minutes."]}}